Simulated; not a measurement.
{"film": "amorphous InGaZnO₄ of low density (5.24 g/cm³)", "defect": "one added H", "method": "Plane-wave PAW DFT in VASP 6.6.1, with the potentials In_d, Ga_d_GW, Zn, O and H, at 450 eV, in a periodic amorphous cell of about 72 metal atoms, made self-consistent at the one k-point (¼, ¼, ¼). Each run begins with a rough one in PBEsol, which in a charged cell gives a BRMIX warning, as it starts from neutral atoms. Every run is a single point at a structure that r²SCAN relaxed in our DFT code, in a cell that a learned potential had quenched. A defect's structure is a minimum from a search about one site. It needn't be the lowest there, nor its charge the stable one. The cell has one defect for about 100 O, and a uniform background cancels any charge. Its O are matched to the perfect film's by the least movement, which also names any vacant site, and a distance from the defect is from the nearest of that site and its H. r²SCAN and LAK are meta-GGAs, and HSE06 is a screened hybrid. A shift is a core electron's binding energy, as XPS sees it, less its element's mean in the perfect cell. An initial-state shift has no hole, and is that of the depth of r²SCAN's 1s level, for the metals too. A shift with the hole comes from the cost in total energy of taking an electron from one atom's O 1s, In 3d, Ga 2p or Zn 2p shell and out of the cell, while the valence electrons relax, without spin, and the atoms and the other core electrons are held. That cost less the 1s level's depth is set against its mean over eight O, or two atoms of that metal, drawn at random from the perfect cell, and the difference is added to the initial-state shift. A defect's cell is aligned with the perfect one on the levels of the half of the atoms that lie furthest from the defect. The atoms described are any hydroxyl's O, the nearest metal to any H on metal and, where electrons are trapped, the nearby metal or pair of metals whose spheres gain most s electrons in r²SCAN. Beside an H, those must also match the metals that hold the electrons in our DFT code. If that leaves no O or no metal, the most changed one is added, which is that within 4 Å whose 1s level the defect moves most, up or down. In, Ga and Zn count as bonded to O within 2.65, 2.35 and 2.5 Å, and to H within 2.45, 2.2 and 2.25, and H to O within 1.3.", "film's_making": "The film is modelled by 8 cubic, periodic and stoichiometric cells of 168 atoms, with no surface and no hydrogen of their own. A learned potential cooled each from a melt, at 10 K/ps from 1,900 to 700 K, in a swollen box that it then released, which left it less dense, with wider voids. r²SCAN relaxed the cells to zero pressure, though a cube keeps a shear stress of about 1 GPa, and aged them: it put a vacancy (neutral, and +2) or a proton at each O, or a hydride beside each metal atom, relaxed, undid that and relaxed again, and kept any form that was over 0.04 eV lower with no O–O or metal–metal bond. A wider search can still find lower ones. A sputtered or ALD film isn't made so, and its structure may differ.", "known_errors": "An initial-state shift can have the wrong sign beside a defect: in our first 450 or so defects, r²SCAN's hole added 0.4 to 1.0 eV at a hydroxyl, and took 0.3 to 1.0 eV from a metal with trapped electrons, 0.2 ± 0.1 from a hydride's metal and 0.1 ± 0.2 from an O beside a vacancy. Beside a charged defect that was alone, with no free carriers, the shifts would be roughly 0.2 eV higher for each positive charge and lower for each negative one, which can be 100% of them, and that isn't added. The few drawn atoms leave the zero of the shifts with a hole unsure by about 0.04 eV, or 8% of a shift of 0.5 eV. In five defects' cells, a cutoff of 600 eV or four k-points moved r²SCAN's shifts by at most 0.01 eV, or 2% of their mean size. Between gases, such shifts were within about 5% of those of PySCF with all electrons, though each metal had only two or three gases. No larger cell was tried, and no second code has repeated a film.", "lab_check": "Against hydroxyls' measured O 1s shifts in eight crystalline hydroxides and oxyhydroxides, r²SCAN's were 14% (0.16 eV) off on average, mostly too small, which passes our bar of 25%. LAK's and HSE06's were 12% off. In amorphous InGaZnO₄, ZnGa₂O₄ and ZnAl₂O₄, seven separations of O 1s from a metal's line, less the same in that metal's own oxide, were 92% (0.23 eV) off in r²SCAN, which misses that bar, though the sources themselves scatter by 0.1 to 0.3 eV. The shifts of metal–metal bonds in GaSe and InSe had the right sign and were 33% too small, but are too few for a test. No shift at a vacancy or a hydride was checked.", "series": "XPS shifts: added H atoms in amorphous InGaZnO₄ of low density (5.24 g/cm³)", "cell": {"name": "cell 4, site 157", "atoms_with_no_defect": "In24 Ga24 Zn24 O96", "side_Å": 13.5, "film's_density_g/cm³": 5.24}, "charge": "−1", "hydrogen_is": "a hydroxyl", "atoms_within_4_Å_of_the_defect_or_described_below,_by_their_numbers_in_this_cell,_xyz_in_Å": "H 168: 0.00 0.00 0.00; O 141: 0.75 -0.52 0.34; O 115: -1.96 0.38 -1.22; Ga 36: 1.28 -0.38 2.16; In 14: 2.66 -0.06 -0.88; O 120: 2.20 1.85 -0.01; Zn 53: -2.24 -1.38 -1.64; O 110: 1.63 -0.19 -2.79; Ga 42: 1.17 -3.00 0.42; O 150: 1.10 -2.25 2.27; O 157: 0.41 0.67 3.36; O 142: 2.34 -2.39 -0.89; O 152: -0.50 -3.67 0.19; O 91: -1.06 -2.69 -2.36; O 74: 3.08 -0.09 2.13; Zn 68: 5.26 0.36 -1.10", "about_this_form": ["In r²SCAN this form's highest filled level lies over the conduction edge or within 0.3 eV of it, so in a larger cell the band may take its electrons.", "Its H is bonded as at charge +1, and metals nearby trap the two further electrons. Except in Ga-rich films with no In, such forms nearly always lie over their site's form at +1 in HSE06, even with the Fermi level at the conduction edge.", "The film doesn't go back once this defect is undone, so its changes include a lasting rearrangement."], "atoms": [{"line": "O 1s of atom 141", "is": "a hydroxyl's O", "neighbours_(and_how_many_O_each_metal_has)": "Ga at 1.89 Å (4 O), In at 2.31 Å (4 O); H at 0.975 Å", "from_the_defect_Å": 0.97, "in_the_perfect_film": "Ga at 1.86 Å (4 O), In at 2.02 Å (4 O), Ga at 2.03 Å (5 O)", "moved_from_there_Å": 0.49, "initial-state_shift_in_r²SCAN_eV": 0.99, "of_which_the_change_from_the_perfect_film_eV": 0.73, "shift_with_the_hole_eV": {"r²SCAN": 1.74, "LAK": 1.83, "HSE06": 1.76}}, {"line": "In 3d of atom 14", "is": "a metal with a share of the trapped electrons", "neighbours": "O at 2.15, 2.18, 2.31 and 2.35 Å; nearest metal Zn at 2.64 Å", "from_the_defect_Å": 2.8, "in_the_perfect_film": "O at 2.02, 2.07, 2.11 and 2.17 Å; nearest metal Zn at 3.26 Å", "moved_from_there_Å": 2.12, "s_electrons_gained_in_r²SCAN": 0.18, "initial-state_shift_in_r²SCAN_eV": 0.08, "of_which_the_change_from_the_perfect_film_eV": -0.77, "shift_with_the_hole_eV": {"r²SCAN": -0.42, "LAK": -0.39, "HSE06": -0.49}}, {"line": "Zn 2p of atom 68", "is": "a metal with a share of the trapped electrons", "neighbours": "O at 1.95, 2.01 and 2.05 Å; nearest metal In at 2.64 Å", "from_the_defect_Å": 5.38, "in_the_perfect_film": "O at 1.91, 1.97, 2.03 and 2.06 Å; nearest metal Ga at 2.78 Å", "moved_from_there_Å": 0.45, "s_electrons_gained_in_r²SCAN": 0.06, "initial-state_shift_in_r²SCAN_eV": 0.41, "of_which_the_change_from_the_perfect_film_eV": 0.22, "shift_with_the_hole_eV": {"r²SCAN": -0.19, "LAK": -0.21, "HSE06": -0.25}}], "other_atoms_within_4_Å": {"columns": "the atom (and its neighbours), its distance from the defect in Å, its initial-state shift in r²SCAN, and the change in that from the perfect film, in eV", "rows": ["O 115 (GaZn, was InGaZn) 2.34 -0.85 -1.62", "Ga 36 (4 O) 2.54 0.67 0.39", "O 120 (In2Ga) 2.88 -0.34 -0.75", "Zn 53 (3 O) 3.10 0.12 -0.67", "O 110 (InGaZn) 3.24 0.09 -0.57", "Ga 42 (4 O, was 5 O) 3.25 0.61 0.49", "O 150 (Ga2Zn2) 3.38 1.01 0.53", "O 157 (GaZn3) 3.46 0.69 0.10", "O 142 (InGa2Zn, was Ga2Zn) 3.46 0.48 0.72", "O 152 (Ga2Zn) 3.71 0.47 0.40", "O 91 (Ga2Zn) 3.73 0.34 -0.08", "O 74 (In2Ga) 3.75 0.28 0.16"]}, "initial-state_shifts_in_r²SCAN_of_the_cell's_95_O_other_than_a_hydroxyl's": {"mean_change_from_the_perfect_film_of_the_9_within_4_Å_eV": -0.12, "greatest_eV": {"here": 1.01, "at_the_same_sites_in_the_perfect_film": 0.77}, "number_over_+0.8_eV": {"here": 1, "at_the_same_sites_in_the_perfect_film": 0}}, "rough_addition_to_the_shifts_beside_the_defect_if_it_were_alone,_with_no_background_or_free_carriers,_as_a_point_charge_in_the_film's_calculated_static_permittivity_eV": -0.25, "mean_seconds_for_one_hole_on_16_vCPUs,_with_the_last_two_starting_from_r²SCAN's_orbitals": {"the start in PBEsol": 191, "r²SCAN": 353, "LAK": 402, "HSE06": 2094}, "run_times": ["r²SCAN ground state, with core levels and field gradients, in VASP, 2 runs (168 to 169 atoms): 655 to 737 s each on 16 vCPUs (AMD EPYC).", "single points with a core hole in r²SCAN, then LAK, then HSE06, in VASP, 3 runs (169 atoms): 2,929 to 3,213 s each on 16 vCPUs (AMD EPYC, Intel Xeon).", "LAK ground state, with core levels and field gradients, in VASP (169 atoms): 853 s on 16 vCPUs (Intel Xeon).", "HSE06 ground state, with core levels and field gradients, in VASP (169 atoms): 3,247 s on 16 vCPUs (Intel Xeon)."]}